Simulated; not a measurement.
{"material": "amorphous Nb₀.₇Al₀.₃O₂.₂ on monolayer WSe₂", "family": "amorphous insulators on monolayer channels", "design": {"channel": "WSe2", "host": "Nb", "guest": "Al", "share": 0.3, "nitrogen": 0}, "what": "one periodic stack of amorphous Nb₀.₇Al₀.₃O₂.₂ and monolayer WSe₂, with two interfaces", "formula": "Al12Nb28W12H8O92Se24", "method": "A stack is periodic, with one perfect trigonal prismatic sheet of 12 formula units between the two faces of a film of the insulator. The film was melted and quenched alone by the learned potential PET-MAD, with every mass set to 25 u, and four hydrogens on each face, which extra anions balance (two H₂O in an oxide). Restraints kept it within 21 Å, the anions apart, and each hydrogen on an anion near its face. That potential, with D3's dispersion, laid the sheet on the film and set the stack's height. Then r²SCAN+rVV10 relaxed its atoms for up to about eight steps at Γ, and r²SCAN at one other k-point lined up the sheet and the film's middle by the potentials at their atoms. The insulator's edges are medians over 6 cells of the glass alone, which PET-MAD quenched and r²SCAN relaxed. They are from PBE0 with 1/ε∞ of exact exchange, in one snapshot of PET-MAD's zero-point and 300 K vibrations. The sheet is cut from the 2H crystal, as r²SCAN+rVV10 relaxes that. Its edges are the free sheet's in HSE06, each moved as spin–orbit coupling moves r²SCAN's. The code is our DFT code, but for the crystal, the spin–orbit shifts and the glass's ε∞, which are VASP's.", "check_against_measurements": {"summary": "This method failed its check, against 20 barriers for holes by photoemission on MoS₂ and WS₂ of one or more layers. A change of insulator was 1.31 eV off (root mean square), where 0.5 was allowed and predicting no change gives 1.28. The values were 1.0 eV off, and the worst, one each of TiO₂ and ZnO, 2.5 eV. Three changes of channel on silica were 0.95 eV off, against 0.57. Six conduction edges by internal photoemission were from 0.4 eV too low to 1.4 eV too high. These figures are from before hydrogen was tethered to the anions in the melt. The channel's gap, which the barrier for electrons subtracts, is unchecked, as are the density, the permittivity and the bonds.", "properties": {}}, "caveats": ["The barriers rest on the dipoles of the film's faces, which the potential and the assumed amount of hydrogen set, and the standard errors leave that out. The potential feels no long-range field, and nothing keeps a film unpolarised. So a stack's barriers are for the film's middle, between faces whose own can differ by 2 eV. An insulator that is grown on a sheet may meet it quite differently, and its screening of the sheet's gap isn't included.", "A stack has a gap if r²SCAN gives it over 0.3 eV at its one k-point. The others are averaged in, and the mean is unsound if they are the majority.", "By our own rule, a cell is partly crystallised if its cations' strongest Bragg peak is over half a perfect crystal's. Glassy ones have 0.15 to 0.4 of it, and some lie between.", "The hybrid's gaps of these glasses can miss those of real films by about 2 eV either way. Silica's is 9.9 eV against a measured 8.9 (Afanas'ev and Stesmans, 2000).", "The quick quench leaves defects in some films, such as molecules of water, or silicon with under four anions."], "this_stack": {"electron_barrier_ev": 0.03, "hole_barrier_ev": 4.004, "r2scan_gap_at_one_k_point_ev": 1.209}, "mean_of_all_stacks": {"electron_barrier_ev": -0.098, "hole_barrier_ev": 4.133, "percent_with_a_gap": 100.0}, "partly_crystallised": false, "strongest_bragg_peak_of_the_cations": 0.225, "closest_pair_across_without_hydrogen": {"atoms": "Se–O", "angstrom": 2.99}, "hydrogens_on_no_anion": 0, "oxygens_with_two_or_more_hydrogens": 0, "quench_ps": 14.7, "structure_from_learned_potential": {"lattice_angstrom": [[11.424, 0.0, 0.0], [-5.712, 9.894, 0.0], [0.0, 0.0, 27.295]], "sites_fractional": [["W", 0.1522, 0.6678, 0.0592], ["Se", 0.8167, 0.3328, 0.9999], ["Se", 0.8184, 0.3353, 0.12], ["W", 0.318, 0.0009, 0.0596], ["Se", 0.9856, 0.6672, 0.998], ["Se", 0.9862, 0.6693, 0.1197], ["W", 0.1525, 0.1677, 0.0597], ["Se", 0.8183, 0.8344, 0.9983], ["Se", 0.8187, 0.8333, 0.1197], ["W", 0.3187, 0.5012, 0.0598], ["Se", 0.9863, 0.1683, 0.999], ["Se", 0.9861, 0.1687, 0.1201], ["W", 0.4846, 0.8334, 0.0598], ["Se", 0.1523, 0.5008, 0.9987], ["Se", 0.1516, 0.5014, 0.1207], ["W", 0.4849, 0.3348, 0.0596], ["Se", 0.1527, 0.0017, 0.9983], ["Se", 0.151, 0.0004, 0.1205], ["W", 0.6511, 0.6673, 0.0593], ["Se", 0.3185, 0.3346, 0.9986], ["Se", 0.3184, 0.3345, 0.1207], ["W", 0.8191, 0.001, 0.0596], ["Se", 0.4847, 0.6675, 0.9985], ["Se", 0.4853, 0.6674, 0.1208], ["W", 0.6501, 0.1667, 0.0603], ["Se", 0.319, 0.8344, 0.9986], ["Se", 0.318, 0.8342, 0.1205], ["W", 0.8187, 0.5027, 0.0594], ["Se", 0.4854, 0.1678, 0.9989], ["Se", 0.4837, 0.1677, 0.1207], ["W", 0.9859, 0.8346, 0.0588], ["Se", 0.6516, 0.5009, 0.9984], ["Se", 0.6521, 0.5016, 0.1204], ["W", 0.9863, 0.3351, 0.0597], ["Se", 0.6514, 0.001, 0.9993], ["Se", 0.6523, 0.0007, 0.1208], ["O", 0.7992, 0.3925, 0.6519], ["O", 0.5142, 0.2744, 0.6894], ["Nb", 0.1496, 0.844, 0.6969], ["O", 0.0248, 0.368, 0.6291], ["Al", 0.549, 0.8364, 0.4306], ["O", 0.183, 0.7896, 0.7624], ["O", 0.3618, 0.6315, 0.6026], ["O", 0.7967, 0.1573, 0.7085], ["O", 0.4248, 0.2334, 0.7889], ["O", 0.2712, 0.9174, 0.6458], ["O", 0.5873, 0.2508, 0.5899], ["O", 0.3164, 0.0391, 0.2389], ["O", 0.7015, 0.5462, 0.7191], ["O", 0.0964, 0.8772, 0.5687], ["Nb", 0.5245, 0.623, 0.6027], ["Nb", 0.0952, 0.5689, 0.7366], ["O", 0.1627, 0.3866, 0.5594], ["O", 0.9571, 0.7971, 0.7773], ["O", 0.8456, 0.1446, 0.8944], ["O", 0.0402, 0.9202, 0.6625], ["O", 0.511, 0.377, 0.3737], ["O", 0.3688, 0.2512, 0.464], ["O", 0.3293, 0.7121, 0.3103], ["O", 0.9648, 0.0311, 0.7381], ["O", 0.3416, 0.1651, 0.5683], ["O", 0.1542, 0.6855, 0.8648], ["O", 0.3084, 0.9938, 0.3959], ["O", 0.6011, 0.6084, 0.5414], ["Nb", 0.3353, 0.7771, 0.6262], ["O", 0.6338, 0.228, 0.2357], ["Al", 0.9394, 0.1529, 0.2522], ["O", 0.2594, 0.4411, 0.6778], ["O", 0.8089, 0.897, 0.3457], ["Nb", 0.4228, 0.2069, 0.4018], ["Nb", 0.8045, 0.5529, 0.6617], ["O", 0.9586, 0.397, 0.7194], ["O", 0.5774, 0.2156, 0.4277], ["Nb", 0.2587, 0.8488, 0.4358], ["O", 0.2073, 0.4554, 0.8706], ["Nb", 0.8018, 0.7421, 0.3269], ["O", 0.9571, 0.3269, 0.8132], ["O", 0.1453, 0.5779, 0.5059], ["Nb", 0.7894, 0.979, 0.7312], ["O", 0.8512, 0.3964, 0.3064], ["O", 0.0924, 0.2204, 0.2845], ["O", 0.7117, 0.1981, 0.5045], ["O", 0.8727, 0.9029, 0.5625], ["Nb", 0.8019, 0.0741, 0.3601], ["Nb", 0.2217, 0.1559, 0.8192], ["O", 0.7653, 0.9398, 0.666], ["O", 0.416, 0.8495, 0.4553], ["O", 0.931, 0.2839, 0.2218], ["Al", 0.9605, 0.8586, 0.6032], ["Al", 0.877, 0.0741, 0.843], ["O", 0.1298, 0.6469, 0.6011], ["Nb", 0.3228, 0.6072, 0.3569], ["O", 0.2144, 0.5199, 0.7658], ["O", 0.0467, 0.1169, 0.8324], ["O", 0.5668, 0.665, 0.6683], ["O", 0.8029, 0.2276, 0.3884], ["O", 0.2552, 0.1909, 0.365], ["Nb", 0.7384, 0.783, 0.5188], ["O", 0.3372, 0.4524, 0.3271], ["Al", 0.6696, 0.9613, 0.6204], ["Al", 0.4898, 0.4516, 0.3206], ["O", 0.9473, 0.4172, 0.903], ["O", 0.4623, 0.4867, 0.7505], ["O", 0.8269, 0.723, 0.4791], ["Al", 0.8312, 0.2561, 0.7651], ["Nb", 0.2829, 0.2989, 0.5141], ["O", 0.8571, 0.6782, 0.3776], ["Nb", 0.1809, 0.3301, 0.6246], ["Nb", 0.2749, 0.9774, 0.5567], ["O", 0.8024, 0.1068, 0.294], ["O", 0.373, 0.3952, 0.5854], ["O", 0.2084, 0.2487, 0.7527], ["O", 0.6285, 0.6105, 0.3094], ["O", 0.6653, 0.5643, 0.8176], ["O", 0.7022, 0.3057, 0.7677], ["Nb", 0.4717, 0.1844, 0.2695], ["O", 0.783, 0.0816, 0.7914], ["O", 0.8204, 0.4771, 0.447], ["Al", 0.7295, 0.2473, 0.5654], ["Nb", 0.1332, 0.1081, 0.6978], ["O", 0.6227, 0.8129, 0.5831], ["O", 0.2107, 0.0149, 0.7305], ["Nb", 0.8193, 0.7528, 0.8208], ["Nb", 0.1388, 0.4765, 0.4491], ["O", 0.1283, 0.1571, 0.5197], ["Nb", 0.0636, 0.4915, 0.5668], ["O", 0.8068, 0.8929, 0.8481], ["O", 0.666, 0.8522, 0.4758], ["Al", 0.8956, 0.6544, 0.4382], ["O", 0.8529, 0.685, 0.6152], ["O", 0.9823, 0.6544, 0.6939], ["O", 0.0411, 0.1602, 0.6491], ["O", 0.1473, 0.4207, 0.3784], ["O", 0.4783, 0.6872, 0.3952], ["O", 0.0055, 0.5706, 0.7949], ["Nb", 0.0666, 0.481, 0.8502], ["O", 0.2798, 0.2234, 0.6552], ["O", 0.9225, 0.0093, 0.2231], ["Nb", 0.5679, 0.3455, 0.7521], ["Nb", 0.8252, 0.3568, 0.2456], ["O", 0.7006, 0.7895, 0.7563], ["O", 0.0704, 0.7456, 0.4431], ["O", 0.933, 0.7327, 0.8656], ["Al", 0.2904, 0.4283, 0.7406], ["O", 0.6014, 0.4829, 0.6258], ["O", 0.2275, 0.7034, 0.6884], ["O", 0.6371, 0.9629, 0.3877], ["O", 0.2178, 0.6477, 0.4089], ["O", 0.507, 0.8943, 0.6486], ["O", 0.4652, 0.3416, 0.2708], ["O", 0.9895, 0.1459, 0.3798], ["O", 0.7541, 0.1431, 0.6092], ["O", 0.8791, 0.4091, 0.5595], ["O", 0.3659, 0.8779, 0.5674], ["O", 0.2763, 0.9677, 0.491], ["O", 0.1958, 0.9738, 0.8385], ["O", 0.2593, 0.4185, 0.4693], ["O", 0.9666, 0.3455, 0.4602], ["Al", 0.8636, 0.2748, 0.6588], ["O", 0.482, 0.1509, 0.3318], ["O", 0.8724, 0.5273, 0.2163], ["Nb", 0.0992, 0.7855, 0.8263], ["O", 0.3007, 0.2812, 0.8632], ["Nb", 0.7663, 0.2956, 0.4459], ["O", 0.9155, 0.7835, 0.2699], ["Nb", 0.4733, 0.2976, 0.6202], ["Al", 0.6036, 0.6306, 0.7263], ["Nb", 0.1539, 0.2664, 0.3475], ["H", 0.9297, 0.8626, 0.2506], ["H", 0.8931, 0.6093, 0.2338], ["H", 0.2431, 0.9618, 0.2546], ["H", 0.8551, 0.9645, 0.1982], ["H", 0.2412, 0.3908, 0.8695], ["H", 0.5797, 0.5373, 0.8334], ["H", 0.7842, 0.0835, 0.9185], ["H", 0.8956, 0.3163, 0.9033]]}, "structure_after_r2scan": {"lattice_angstrom": [[11.424, 0.0, 0.0], [-5.712, 9.894, 0.0], [0.0, 0.0, 27.295]], "sites_fractional": [["W", 0.1471, 0.6977, 0.0587], ["Se", 0.8119, 0.3637, 0.9987], ["Se", 0.8135, 0.3643, 0.1196], ["W", 0.3136, 0.0314, 0.0588], ["Se", 0.9807, 0.6973, 0.9971], ["Se", 0.9813, 0.6998, 0.1195], ["W", 0.1481, 0.1977, 0.0585], ["Se", 0.8138, 0.8644, 0.997], ["Se", 0.8138, 0.864, 0.1184], ["W", 0.3134, 0.5314, 0.0588], ["Se", 0.9828, 0.1992, 0.9975], ["Se", 0.9814, 0.1976, 0.1194], ["W", 0.4805, 0.8642, 0.0589], ["Se", 0.1471, 0.5314, 0.9975], ["Se", 0.1466, 0.5311, 0.1203], ["W", 0.4809, 0.3651, 0.0588], ["Se", 0.1484, 0.0318, 0.9969], ["Se", 0.1469, 0.031, 0.1199], ["W", 0.646, 0.6969, 0.0582], ["Se", 0.3145, 0.3654, 0.9975], ["Se", 0.3138, 0.3647, 0.12], ["W", 0.8144, 0.0322, 0.0581], ["Se", 0.4794, 0.6976, 0.9973], ["Se", 0.4805, 0.6976, 0.1199], ["W", 0.6458, 0.1969, 0.0592], ["Se", 0.3138, 0.8646, 0.9977], ["Se", 0.3137, 0.8644, 0.12], ["W", 0.8138, 0.5323, 0.0589], ["Se", 0.4803, 0.198, 0.9977], ["Se", 0.4798, 0.1982, 0.1203], ["W", 0.982, 0.8653, 0.0579], ["Se", 0.6473, 0.5308, 0.9972], ["Se", 0.6472, 0.532, 0.1201], ["W", 0.9811, 0.3646, 0.0588], ["Se", 0.6458, 0.0313, 0.9977], ["Se", 0.6478, 0.0308, 0.1202], ["O", 0.8075, 0.3826, 0.6518], ["O", 0.519, 0.2701, 0.6901], ["Nb", 0.1507, 0.8319, 0.6977], ["O", 0.0229, 0.3433, 0.6218], ["Al", 0.5472, 0.8355, 0.4329], ["O", 0.1835, 0.7731, 0.762], ["O", 0.3756, 0.6336, 0.6042], ["O", 0.802, 0.1434, 0.7082], ["O", 0.4287, 0.2194, 0.7872], ["O", 0.2755, 0.9087, 0.6476], ["O", 0.6, 0.246, 0.593], ["O", 0.3197, 0.0473, 0.2358], ["O", 0.712, 0.5382, 0.7181], ["O", 0.101, 0.87, 0.5701], ["Nb", 0.5301, 0.6135, 0.6017], ["Nb", 0.1013, 0.5557, 0.7351], ["O", 0.1928, 0.4179, 0.5596], ["O", 0.9565, 0.7773, 0.775], ["O", 0.8443, 0.122, 0.8928], ["O", 0.0407, 0.9063, 0.663], ["O", 0.5026, 0.3719, 0.3763], ["O", 0.3515, 0.239, 0.4684], ["O", 0.3367, 0.7106, 0.311], ["O", 0.9646, 0.0117, 0.738], ["O", 0.3592, 0.1528, 0.5698], ["O", 0.1538, 0.6662, 0.864], ["O", 0.3048, 0.987, 0.3964], ["O", 0.61, 0.6055, 0.5406], ["Nb", 0.345, 0.7735, 0.6282], ["O", 0.6345, 0.2388, 0.2385], ["Al", 0.9359, 0.1553, 0.2541], ["O", 0.2648, 0.4136, 0.6696], ["O", 0.8033, 0.8965, 0.3519], ["Nb", 0.4155, 0.1983, 0.4009], ["Nb", 0.8087, 0.5417, 0.6595], ["O", 0.9691, 0.3844, 0.7147], ["O", 0.5664, 0.2149, 0.4331], ["Nb", 0.2539, 0.8409, 0.436], ["O", 0.2061, 0.4358, 0.8689], ["Nb", 0.7956, 0.7437, 0.3292], ["O", 0.9635, 0.3133, 0.8098], ["O", 0.1467, 0.5841, 0.5046], ["Nb", 0.791, 0.9624, 0.7315], ["O", 0.8543, 0.4039, 0.3069], ["O", 0.0877, 0.2212, 0.2882], ["O", 0.7138, 0.1919, 0.5055], ["O", 0.8814, 0.9028, 0.5625], ["Nb", 0.7968, 0.0727, 0.3627], ["Nb", 0.2214, 0.1356, 0.8164], ["O", 0.7697, 0.9269, 0.6661], ["O", 0.4113, 0.8441, 0.4572], ["O", 0.927, 0.2857, 0.224], ["Al", 0.9635, 0.8509, 0.6031], ["Al", 0.8777, 0.0504, 0.8426], ["O", 0.1359, 0.6403, 0.6033], ["Nb", 0.3238, 0.6069, 0.3585], ["O", 0.2242, 0.5061, 0.7586], ["O", 0.0481, 0.0993, 0.8302], ["O", 0.5753, 0.6575, 0.6668], ["O", 0.7949, 0.2289, 0.3903], ["O", 0.2443, 0.1862, 0.3712], ["Nb", 0.7425, 0.7849, 0.5194], ["O", 0.3318, 0.447, 0.3311], ["Al", 0.6767, 0.9538, 0.6209], ["Al", 0.4855, 0.4492, 0.3229], ["O", 0.9402, 0.3892, 0.9009], ["O", 0.466, 0.4688, 0.7453], ["O", 0.8286, 0.7258, 0.4783], ["Al", 0.8325, 0.2384, 0.7645], ["Nb", 0.2939, 0.3113, 0.5165], ["O", 0.8546, 0.676, 0.3774], ["Nb", 0.172, 0.3025, 0.6161], ["Nb", 0.2797, 0.9672, 0.5573], ["O", 0.7995, 0.1042, 0.297], ["O", 0.3928, 0.3937, 0.5823], ["O", 0.2094, 0.2345, 0.7497], ["O", 0.6206, 0.6113, 0.3134], ["O", 0.6627, 0.5276, 0.8132], ["O", 0.707, 0.2924, 0.7668], ["Nb", 0.4694, 0.1871, 0.2696], ["O", 0.7848, 0.0639, 0.7911], ["O", 0.8138, 0.475, 0.4487], ["Al", 0.7397, 0.2424, 0.5663], ["Nb", 0.1349, 0.0961, 0.6953], ["O", 0.6302, 0.8073, 0.5828], ["O", 0.2065, 0.0, 0.7323], ["Nb", 0.8156, 0.7276, 0.8168], ["Nb", 0.1333, 0.4751, 0.4488], ["O", 0.1512, 0.1846, 0.5519], ["Nb", 0.0702, 0.4928, 0.5653], ["O", 0.8098, 0.8692, 0.8455], ["O", 0.6666, 0.8542, 0.4777], ["Al", 0.8913, 0.6509, 0.4378], ["O", 0.8588, 0.6765, 0.6138], ["O", 0.9879, 0.6418, 0.6926], ["O", 0.0342, 0.1431, 0.6511], ["O", 0.1405, 0.4222, 0.379], ["O", 0.4772, 0.6848, 0.3983], ["O", 0.0103, 0.5537, 0.7938], ["Nb", 0.0641, 0.4612, 0.8506], ["O", 0.2769, 0.1979, 0.6505], ["O", 0.922, 0.0111, 0.227], ["Nb", 0.5752, 0.3385, 0.754], ["Nb", 0.828, 0.3675, 0.2456], ["O", 0.7036, 0.7685, 0.7562], ["O", 0.066, 0.7396, 0.4435], ["O", 0.9271, 0.7047, 0.8623], ["Al", 0.2948, 0.4105, 0.7334], ["O", 0.6115, 0.4751, 0.6259], ["O", 0.2363, 0.6952, 0.6891], ["O", 0.6301, 0.9643, 0.3902], ["O", 0.2158, 0.6482, 0.4079], ["O", 0.5166, 0.8922, 0.6504], ["O", 0.4604, 0.3421, 0.2727], ["O", 0.9829, 0.1491, 0.3841], ["O", 0.7611, 0.1342, 0.6091], ["O", 0.8837, 0.4073, 0.5594], ["O", 0.371, 0.8682, 0.5681], ["O", 0.2718, 0.9587, 0.4916], ["O", 0.1927, 0.9522, 0.8369], ["O", 0.248, 0.4084, 0.4696], ["O", 0.9636, 0.3473, 0.462], ["Al", 0.8716, 0.2634, 0.6589], ["O", 0.4707, 0.1511, 0.3336], ["O", 0.8766, 0.5374, 0.216], ["Nb", 0.0965, 0.7647, 0.8263], ["O", 0.3012, 0.2576, 0.861], ["Nb", 0.7577, 0.2928, 0.4476], ["O", 0.9074, 0.7899, 0.2725], ["Nb", 0.481, 0.2871, 0.6209], ["Al", 0.6077, 0.6151, 0.7235], ["Nb", 0.1478, 0.2656, 0.3509], ["H", 0.9219, 0.8719, 0.2544], ["H", 0.9043, 0.6211, 0.2335], ["H", 0.2393, 0.9683, 0.2473], ["H", 0.8609, 0.968, 0.2], ["H", 0.2394, 0.3715, 0.8691], ["H", 0.5939, 0.4986, 0.8384], ["H", 0.7728, 0.0671, 0.9153], ["H", 0.8924, 0.2877, 0.9025]]}, "definitions": "The barrier for holes is the channel's valence edge less the insulator's, and that for electrons is the insulator's conduction edge less the channel's. By our own rule, the glass's valence edge passes over one filled level for every 20 anions, which in oxides usually puts it 0.2 to 0.7 eV under the highest, and with nitrogen can put it further. Its conduction edge passes over up to as many empty levels that are spread over fewer than ten atoms.", "run_times": ["r²SCAN and HSE06 on the channel in our DFT code, 2 runs (3 to 12 atoms): 24 to 45 s each on 16 vCPUs (AMD EPYC, Intel Xeon).", "melt, quench and vibrations of the glass with PET-MAD, 6 runs (96 atoms): 1,932 to 2,363 s each on 4 vCPUs (AMD EPYC).", "r²SCAN relaxation of the glass in our DFT code, 6 runs (96 atoms): 235 to 810 s each on 16 vCPUs (AMD EPYC, Intel Xeon).", "levels of the glass in our DFT code, once with HSE06 and twice with dielectric-dependent PBE0, 6 runs (96 atoms): 204 to 432 s each on 16 vCPUs (AMD EPYC, Intel Xeon).", "melt and quench of the film with PET-MAD, 16 runs (140 atoms): 1,590 to 2,674 s each on 4 vCPUs (AMD EPYC).", "relaxation of the sheet on the film with PET-MAD and D3, 16 runs (176 atoms): 447 to 1,049 s each on 4 vCPUs (AMD EPYC).", "r²SCAN+rVV10 relaxation of the stack in our DFT code, 16 runs (176 atoms): 77 to 198 s each on 16 vCPUs (AMD EPYC, Intel Xeon)."]}